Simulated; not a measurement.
{"formula": "CsH", "space_group": "Fm-3m", "property": "the elastic constants, and the bulk, shear and Young's moduli", "method": {"name": "small strains, starting from the crystal as relaxed in r²SCAN", "program": "our DFT code", "run_in": "r²SCAN", "as_run": ["Our DFT code strained the relaxed crystal, in r²SCAN."], "in_general": "The cell is strained slightly along each independent direction, its atoms are relaxed, and the elastic constants are read from the stresses, in the ground state's own method and magnetic order. The moduli are Hill's means for a dense polycrystal at 0 K. They say how a perfect crystal gives at first, and nothing of when it yields or breaks. Our DFT code, VASP or ABINIT gives the forces and stresses, and our own scripts fit the constants to them. Outside our DFT code they also relax the atoms, and they correct VASP's stress for its cutoff."}, "notes": ["Our DFT code strained the relaxed crystal, in r²SCAN."], "structure": {"cell": {"a": 6.376}, "sites": [["Cs", "4a", 0, 0, 0], ["H", "4b", 0.5, 0.5, 0.5]], "relaxed_in": "r²SCAN", "starting_structure": "a measured one from the Crystallography Open Database"}, "values": {"bulk_modulus_in_GPa": 10, "shear_modulus_in_GPa": 7, "Young's_modulus_in_GPa": 16}, "notes_on_the_results": {"notes": ["Elastic constants in GPa (atoms relaxed under strains of about 1%): C₁₁ = 24.8, C₁₂ = 2.2, C₄₄ = 4.6.", "A polycrystal, by Hill's mean: bulk modulus 9.7 GPa, shear modulus 6.7 GPa, Young's modulus 16.3 GPa, Poisson's ratio 0.22."]}, "run_times": {"this_calculation": ["Our DFT code, r²SCAN relaxation in a fixed cell for the elastic constants, 2 runs (2 atoms, 7×7×7 k-mesh, 1 step): 2 s each on 4 vCPUs (AMD EPYC)."]}}